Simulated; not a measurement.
{"formula": "Pu2O2S", "space_group": "P-3m1", "property": "dielectric response", "method": {"name": "r²SCAN+U (U = 1 eV on Pu) finite displacements for the vibrations and the Born charges, by forces and Berry phases, and PBEsol+U (U = 4 eV on Pu) perturbation theory for the electronic permittivity, at 0 K, in its magnetic order and averaged over that order's domains", "program": "dft", "known_error": "In our tests on magnetic insulators, nearly all with a U, PBEsol's electronic permittivity on its own structures was typically 17% above the measured one (17 crystals, whose mean errors ran from 5 to 40%), and in CrN, where it stood in as it does here, both permittivities were about 35% above those of one measured film."}, "notes": ["The indices and the reflectance, at normal incidence, hold well below the gap and above the vibrations, and the polarisability is by Clausius and Mossotti's relation. A single permittivity is a mean over directions, and the single index and the reflectance follow from the mean electronic permittivity. The principal indices are listed lowest first, and the birefringence is their spread.", "Tensors have x along a and y in the plane of a and b, and a Born tensor is that of the atom at its site's listed position, with a row for each direction of the field.", "The listed frequencies are harmonic, at Γ and transverse, with each degenerate set given once. Stability away from Γ wasn't calculated.", "The remaining notes are on the crystal's structure and ground state.", "A partly filled 5f shell has several states in r²SCAN, and a calculation can end in one that is up to 0.1 eV per atom above the lowest, with another gap and another ranking of the magnetic orders.", "r²SCAN puts the filled 5f levels of plutonium too high and the empty ones too low, so the real gap may be much wider than r²SCAN's, as it was by 1.5 to 2 eV in our tests of three dioxides.", "The ground state's two gaps alone don't show whether spin–orbit coupling has inverted the bands.", "With spin–orbit coupling a gap in r²SCAN is usually too narrow, unless the bands are inverted, so it needn't be nearer the real one than the gap without.", "r²SCAN can choose the wrong magnetic order, or give one to a crystal that really has none."], "caution": "Some of these results are doubtful; see the notes after them.", "values": {"static_permittivity": 21.0, "electronic_permittivity": 6.44, "ionic_permittivity": 14.5, "refractive_index": 2.54, "principal_refractive_indices": [2.507, 2.551, 2.551], "birefringence": 0.044, "reflectance_below_the_gap": 0.189, "electronic_polarisability_Å3_per_formula_unit": 14.1, "static_permittivity_tensor": [[20.9, 0, 0], [0, 20.9, 0], [0, 0, 21.2]], "electronic_permittivity_tensor": [[6.51, 0, 0], [0, 6.51, 0], [0, 0, 6.29]], "born_charges_e": [{"site": "Pu", "mean": 4.36, "tensor": [[4.3, 0, 0], [0, 4.3, 0], [0, 0, 4.5]]}, {"site": "O", "mean": -3.04, "tensor": [[-3.02, 0, 0], [0, -3.02, 0], [0, 0, -3.1]]}, {"site": "S", "mean": -2.64, "tensor": [[-2.55, 0, 0], [0, -2.55, 0], [0, 0, -2.8]]}], "infrared_active_frequencies_cm-1": [181, 198, 309, 414], "permittivity_that_each_adds": [6.03, 4.25, 3.53, 0.71], "other_optical_frequencies_cm-1": [80, 147, 367, 406], "highest_polar_longitudinal_frequency_cm-1": 512}, "structure": {"cell": {"a": 3.917, "c": 6.78}, "sites": [["Pu", "2d", "1/3", "2/3", 0.2791], ["O", "2d", "1/3", "2/3", 0.6251], ["S", "1a", 0, 0, 0]], "relaxed_in": "r²SCAN", "starting_structure": "a measured one from the Crystallography Open Database"}, "ground_state": {"method": "r²SCAN", "program": "dft", "energy_above_hull_meV_per_atom": 0, "magnetic_order": "antiferromagnetic"}, "notes_on_the_results": {"notes": ["In r²SCAN the gap is under 0.3 eV, so the crystal was relaxed again in r²SCAN+U, with a U of 1 eV on Pu. These results are for that crystal, and the structure that is given is the one from which it began. The new cell is 1.6% larger, and its gap on the k-mesh is 1.12 eV.", "Perturbation theory here doesn't take r²SCAN with spin, so the electronic permittivity is PBEsol+U's, on the same structure. HSE06 gave no electronic permittivity. The hybrid's run starts from a semilocal one with whole bands filled, and that did not reach self-consistency, as can happen where it has no gap. So PBEsol stood in for HSE06, with a U of 4 eV on Pu. In our tests PBEsol+U's value was 8 to 34% above HSE06's in seven magnets, and 81% in one with a narrow gap, so it doesn't compare well with another crystal's in HSE06.", "Of the 14.5 that the ions add to the mean permittivity, 6.03 comes from the vibration at 181 cm⁻¹ (kinetic energy 88% S), 4.25 from that at 198 cm⁻¹ (76% S, 13% O and 10% Pu) and 3.53 from that at 309 cm⁻¹ (90% O). The polar vibrations' mean frequency, weighted by what each adds and taken over inverse squares, is 209 cm⁻¹.", "The lowest optical vibration's kinetic energy is 99% Pu, and the highest one's 81% O and 18% S.", "Spin–orbit coupling may invert the bands, and these values, which leave it out, could then be far off.", "With so narrow a gap the electronic permittivity can be far off.", "The structure's symmetry forbids piezoelectricity.", "A comparison in PBEsol, with a U of 4 eV on Pu, on the crystal relaxed again, gave no result. The electrons, or their response, did not reach self-consistency. That relaxation, and any run in PBEsol with phonons or Berry phases, count in this record's times, but not in its values.", "The remaining notes are on the crystal's structure and ground state.", "The ground state's moments on plutonium are the spins alone, without the orbital moments that spin–orbit coupling brings. The real moments on plutonium, and their order, may be quite different, or they may vanish.", "In its magnetic order, a distortion strains the crystal by up to 0.2% and shifts atoms by up to 0.05 Å, which is averaged out in the structure that is given."]}, "run_times": {"this_property": ["r²SCAN+U single point, with its SCF unconverged (20 atoms, 36 k-points, spin-polarised): 87 s on 16 vCPUs (AMD EPYC).", "r²SCAN+U single point, 5 runs (20 atoms, spin-polarised): from 18 s (3×3×3 k-mesh, light settings) to 5.4 min (36 k-points) on 16 vCPUs (AMD EPYC), summing to 9.1 min.", "r²SCAN+U search for the lowest filling of the orbitals, 2 runs (20 atoms, 8 k-points, spin-polarised, light settings): 44 s to 7.0 min each on 4 vCPUs (AMD EPYC).", "r²SCAN+U relaxation (20 atoms, 36 k-points, spin-polarised, 7 steps): 4.4 min on 16 vCPUs (AMD EPYC).", "r²SCAN+U single point with band energies, 2 runs (20 atoms, 120 k-points, spin-polarised): 1.9 min (bands at 29 k-points) and 1.9 min (bands at 124 k-points) on 16 vCPUs (AMD EPYC).", "r²SCAN+U finite-difference Γ-point phonons with their ground state (20 atoms, 64 k-points, spin-polarised): 2.9 h on 16 vCPUs (AMD EPYC).", "r²SCAN+U single point with Berry-phase polarisation, 31 runs (20 atoms, 150 k-points, spin-polarised): 3.9 to 13 min each on 16 vCPUs (AMD EPYC), summing to 5.2 h.", "HSE06 single point (20 atoms, 36 k-points, spin-polarised): 72 min on 16 vCPUs (AMD EPYC).", "HSE06 DFPT permittivity and Born charges with their ground state, with its SCF unconverged, 2 runs (20 atoms, 36 k-points, spin-polarised): 2.3 to 4.2 min each on 32 vCPUs (AMD EPYC).", "PBEsol+U single point, 4 runs (20 atoms, spin-polarised): from 35 s to 3.1 min (both of those: 36 k-points) on 16 vCPUs (AMD EPYC), summing to 6.8 min.", "PBEsol+U single point, 4 runs (20 atoms, 3×3×3 k-mesh, spin-polarised, light settings): 31 to 38 s each on 4 vCPUs (AMD EPYC), summing to 2.3 min.", "PBEsol+U search for the lowest filling of the orbitals, 3 runs (20 atoms, 8 k-points, spin-polarised, light settings): 22 s to 5.8 min each on 4 vCPUs (AMD EPYC), summing to 8.0 min.", "PBEsol+U single point with band energies, 4 runs (20 atoms, 120 k-points, spin-polarised): from 61 s to 1.9 min (both of those: bands at 7 k-points) on 16 vCPUs, summing to 6.1 min.", "PBEsol+U DFPT permittivity and Born charges with their ground state (20 atoms, 48 k-points, 432-point k-mesh for the field's response in a reduced basis, spin-polarised): 11 min on 32 vCPUs (Intel Xeon).", "PBEsol+U relaxation (20 atoms, 36 k-points, spin-polarised, 9 steps): 5.1 min on 16 vCPUs (AMD EPYC).", "PBEsol+U DFPT Γ-point phonons, permittivity and Born charges with their ground state, with its SCF unconverged, 2 runs (20 atoms, 48 k-points, spin-polarised): 24 to 39 min each on 32 vCPUs (AMD EPYC).", "Together these used 202 vCPU-hours."]}}